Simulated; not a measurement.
{"formula": "Rb2CoS2", "space_group": "Ibam", "property": "refractive index and optical absorption", "method": {"name": "r²SCAN+rVV10 by independent particles, moved to HSE06's gap, without excitons, local fields, phonons or spin–orbit coupling", "program": "dft", "known_error": "We have no test on magnets, and in our tests on 54 other crystals with direct gaps over 1.2 eV, it missed the refractive index measured below the gap by 3% on average."}, "notes": ["HSE06 can open a false gap in a magnetic chalcogenide, pnictide or intermetallic compound of V, Cr, Fe, Co or Ni that is really a metal, or make a real gap far too wide: in one of our tests three times the measured one.", "The onsets share the error of HSE06's gap. In our tests on 44 magnetic insulators of 3d metals, HSE06 missed the measured gap, mostly an edge of absorption, by 0.7 eV on average, and was usually too wide.", "Coordinates of k are in the reciprocal axes of the conventional cell.", "The remaining notes are on the crystal's structure and ground state.", "Without a U, the gap in r²SCAN+rVV10 of a compound with moments on an open d shell can be several times too narrow.", "r²SCAN+rVV10 can choose the wrong magnetic order, or give one to a crystal that really has none."], "caution": "Some of these results are doubtful; see the notes after them.", "values": {"refractive_index_at_long_wavelengths": 1.91, "electronic_permittivity": 3.63, "refractive_index_at_589_nm": 1.96, "refractive_index_at_589_nm_by_polarisation": {"along a": 1.9, "along b": 1.9, "along c": 2.08}, "birefringence_at_long_wavelengths": 0.143, "birefringence_at_589_nm": 0.177, "abbe_number": 20, "onset_of_direct_absorption_at_1_per_μm_eV": 3.75, "onset_above_band_gap_eV": 0.01, "onset_of_direct_absorption_at_10_per_μm_eV": 3.75, "direct_absorption_at_589_nm_per_μm": 0, "efficiency_of_an_ideal_solar_cell_0.5_μm_thick_by_direct_absorption_percent": 0.4}, "structure": {"cell": {"a": 6.887, "b": 13.056, "c": 6.135}, "sites": [["Rb", "8j", 0.1609, 0.352, 0], ["Co", "4a", 0, 0, 0.25], ["S", "8j", 0.175, 0.0966, 0]], "relaxed_in": "r²SCAN+rVV10", "starting_structure": "a calculated one from the Materials Project"}, "ground_state": {"method": "r²SCAN+rVV10", "program": "dft", "energy_above_hull_meV_per_atom": 0, "magnetic_order": "antiferromagnetic"}, "notes_on_the_results": {"notes": ["Every transition is moved up by 2.16 eV, which makes the least direct gap 3.75 eV, as in HSE06. That is also its band gap, to within 0.02 eV.", "The transition across r²SCAN+rVV10's least direct gap, at the zone-boundary point k = (0.5, 0, 0.5), is weak: its Kane energy 2|p|²/m is 0.15 eV, as a mean over polarisations (0.00 along a, 0.00 along b and 0.44 along c). No transition at that point up to 3.0 eV higher has a mean Kane energy of 1 eV. But absorption is strong just above that gap, so the transition across the least direct gap doesn't describe the edge.", "Some polarisation reaches 1 per μm at 3.75 eV, and at 3.91 eV all of them do, a spread of 0.15 eV. By axis, it is first reached at 3.91 eV along a, 3.89 eV along b and 3.75 eV along c.", "Up to 11 eV, the mean ε₂, smoothed, has 6 peaks, of which the lowest in energy and the most prominent are 1.2 at 3.9 eV, 2.5 at 4.7 eV, 3.6 at 7.0 eV and 4.4 at 8.2 eV.", "The shift exceeds the gap that it corrects, so the strength of the absorption near the edge is uncertain. Where that absorption is strong, the index is uncertain too, even at long wavelengths. In a magnet one shift for all transitions is crude, and those within an ion's own shell, which colour many such crystals, are missing."]}, "run_times": {"this_property": ["HSE06 single point with band energies (10 atoms, 32 k-points, bands at 5 k-points, spin-polarised): 54 s on 16 vCPUs (AMD EPYC).", "r²SCAN+rVV10 single point with independent-particle optics, 2 runs (10 atoms, 147 k-points, spin-polarised): 45 s (1 k-point for the optics, 29 empty bands) and 3.5 min (60 empty bands) on 16 vCPUs (AMD EPYC).", "Together these used 82 vCPU-minutes."]}}